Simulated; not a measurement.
{"formula": "K3Na2TlCl6", "space_group": "C2/m", "property": "orbital make-up of the electronic states", "method": {"name": "r²SCAN+rVV10, with Löwdin's projections of the states", "program": "our DFT code", "known_error": "In our tests on 61 crystals, our DFT code and VASP agreed within 0.05 eV on a centre and 1 point on a share nine times in ten, but another choice of orbitals often changes a share by 10 to 60% of itself, and typically moves a centre by 0.1 eV, or by 0.3 for an early metal's d and 0.7 for a metal's p."}, "notes": ["Our DFT code projects the states on free atoms' orbitals, made orthogonal by Löwdin's method, and our own script averages over energy, so counts and shares are approximate.", "A shell's centre is the mean energy of the middle 80% of its filled states, over all its element's atoms, and its marks are the means around their 10% and 90% points. Its count includes its share of the bonds, so a formally empty shell has one too.", "Energies are from the valence-band top, and states are counted down to −17 eV. A shell may have gaps between its marks, so its centre is a mean and needn't be a level. Weight in a distant band can pull a mark far out, and the centre too.", "The shares of the highest filled and the lowest empty state are means over any states that are degenerate with them. Those within 0.3 eV can differ, since a flatter band nearby can outweigh that state.", "The rest of the states lies in shells that aren't named, such as most elements' outer s, or in no orbital, as between the atoms. Most metals' empty p shells aren't projected on, so their neighbours' counts and shares take in part of that weight.", "These states are calculated without spin–orbit coupling, which would split Tl 6p.", "The remaining notes are on the crystal's structure and ground state.", "Without spin–orbit coupling, the gap in r²SCAN+rVV10 of a halide of Tl or Pb is typically about 10% too narrow.", "With spin–orbit coupling a gap in r²SCAN+rVV10 is usually too narrow, so it needn't be nearer the real one than the gap without."], "structure": {"cell": {"a": 18.53, "b": 4.27, "c": 8.62, "beta": 102.38}, "sites": [["K", "2a", 0, 0, 0], ["K", "4i", 0.3384, 0, 0.6649], ["Na", "4i", 0.328, 0, 0.1565], ["Tl", "2c", 0, 0, 0.5], ["Cl", "4i", 0.1716, 0, 0.6098], ["Cl", "4i", 0.1721, 0, 0.0729], ["Cl", "4i", 0.4873, 0, 0.2352]], "relaxed_in": "r²SCAN+rVV10", "starting_structure": "a calculated one from the Alexandria database"}, "values": {"filled_shells": {"K 3p": {"electrons_per_atom": 6.0, "centre_eV": -12.03, "lower_mark_eV": -12.2, "upper_mark_eV": -11.8}, "Tl 6s": {"electrons_per_atom": 1.9, "centre_eV": -2.93, "lower_mark_eV": -4.4, "upper_mark_eV": -0.1}, "Tl 6p": {"electrons_per_atom": 0.8, "centre_eV": null, "lower_mark_eV": null, "upper_mark_eV": -1.8}, "Cl 3p": {"electrons_per_atom": 5.7, "centre_eV": -1.7, "lower_mark_eV": -2.4, "upper_mark_eV": -1.2}}, "shares_within_0.3_eV_of_the_valence_band_top_percent": {"Cl 3p": 63, "Tl 6s": 34, "the rest": 3}, "shares_within_0.3_eV_of_the_conduction_band_bottom_percent": {"Tl 6p": 64, "Cl 3p": 10, "the rest": 26}, "shares_of_the_highest_filled_state_percent": {"Cl 3p": 67, "Tl 6s": 31, "the rest": 3}, "shares_of_the_lowest_empty_state_percent": {"Tl 6p": 59, "Cl 3p": 8, "the rest": 33}}, "ground_state": {"method": "r²SCAN+rVV10", "program": "our DFT code", "energy_above_hull_meV_per_atom": 34, "magnetic_order": "none"}, "notes_on_the_results": {"notes": ["Part of Tl 6p lies far down, among the s bands, which pull its lower mark down to −14.1 eV, and can pull its centre too, which comes out at −4.54 eV, so neither is given as a value.", "The highest energy at which K 3p holds most of the states is −11.64 eV, and the next band begins 2.05 eV above that."]}, "run_times": {"this_property": ["Our DFT code, r²SCAN+rVV10 single point with density of states (12 atoms, 108 k-points, 1,183-point k-mesh for the density of states): 58 s on 16 vCPUs (Intel Xeon)."]}}